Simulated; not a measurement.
{"material": "amorphous SiO₂/largely crystalline HfO₂ with an oxide layer of Sn, at 3.6×10¹⁴ cations/cm²", "family": "thinner and thicker dipole layers between amorphous silica and largely crystalline hafnia", "design": {"dopant": "Sn", "codopant": null, "share": 50, "cations": 4}, "added_cations_1e14_per_cm2": {"Sn": 3.63}, "method": "Learned potentials made this structure. NEP89 quenched the two films, and PET-MAD relaxed them, and then, with every mass set to 25 u, melted the middle of the stack at 5000 K, held it at 3200 K for 4.5 ps, cooled it to 1400 K in 9 ps and then to 100 K, and relaxed it. r²SCAN at 500 eV (PAW, Γ point, dipole correction) then relaxed it for up to 12 steps, towards 0.12 eV/Å. Atoms tagged 0 stayed where the potentials put them, and those tagged 2 moved as one body. The undoped stacks' and crystalline oxides' values were calculated beforehand in the DFT code, with the same PAW files. A threshold shift is the vacuum step of a blank, which is the same stack with a layer of HfO₂, less this stack's. The blank's layer has as many cations as this one. What HSE06 adds to the blank is taken from a blank with eight. No cell was tested for whether bonds still join the silica to the hafnia.", "check_against_measurements": "At this dose the method failed its check. With La, Al and Y, mean shifts from the blank were 0.165 V off, where predicting no shift gives 0.166, though the three came out in the measured order. From the stack with no layer, which wasn't the check's zero, they were 0.05 V off. The measured values were interpolated or scaled from other doses, and the other elements and quantities are unchecked at this one. No measured shift was compared for Sn.", "limits": "There is no silicon channel, gate metal or fixed charge, and the layer was put at the interface by hand. The potentials have no explicit long-range electrostatics. PET-MAD's energies favour large dipoles more than r²SCAN's do, so it probably exaggerates differences between layers. The slab's free faces can set its gap. The melt's height is fixed by an assumed volume for each oxide, which the added thickness mostly repeats.", "note": "This is one small glass. Its step scatters from glass to glass by 0.6 to 1.2 V, depending on the layer, so only the mean of many is a prediction. A state's shares are as the DFT code divides it among the atoms, and another division would give other shares.", "zero_of_the_shifts": "The blank only adds HfO₂ to HfO₂, which should shift nothing, yet its vacuum step lies 0.21 ± 0.05 V from that of the stack with no layer, for an unknown cause. So the zero of these shifts is unsure by about that much, and those from the blank were mostly more negative than the measured ones. This layer's mean shift is negative from the blank and positive from the stack with no layer, so the calculation doesn't show which way it moves a threshold.", "threshold_shift_of_all_cells_V": {"mean": -0.082, "standard_error": 0.066, "cells": 118, "mean_from_the_stack_with_no_layer": 0.111}, "r2SCAN": {"vacuum_step_hafnia_less_silica_eV": -2.158, "slab_gap_eV": 3.027, "highest_filled_state_shares": {"O": 0.94, "Si": 0.0, "Hf": 0.05, "Sn": 0.0}, "lowest_empty_state_shares": {"O": 0.59, "Si": 0.05, "Hf": 0.06, "Sn": 0.31}, "threshold_shift_V": -0.213, "largest_force_left_eV_per_angstrom": 0.072, "dopants": {"Sn": {"effective_coordination_number": 4.83, "oxygen_bond_angstrom": 2.015, "share_of_its_oxygens_on_Si": 0.69, "share_of_its_oxygens_on_Hf": 0.31}}, "Si_O_Si_bridges": 37, "oxygens_on_one_Si": 22, "O_O_bonds": 0}, "structure_from_the_learned_potentials": {"cell_angstrom": [10.5, 10.5, 29.0], "elements": "O O Si O Si Si Si O O O O Si O O O O O O O Si O Si O Si O Si Si O O Si O Si O O O O O Si O O Si O Si Si O O Si O O O O Si Si O O O Si O Si O O O O O O O O Si O Si Si O O O O O Hf O O Hf Hf Hf O O Hf O O O O O Hf O O Hf Hf Hf Hf O O O O O Hf O Hf O O O Hf O O O O O O O Hf Hf Hf Hf Hf O Hf Hf O O O O O O Hf O O Hf O O O Hf O O Hf O O O Sn O O O O O O O O Sn Sn Sn", "tags": "101011100100100101101010100100100100001110111010000001001110011101100010112121111111211222211212121111211221211222221111112121111111211112211111111111111111", "positions_angstrom": [[3.324, 1.285, 10.318], [4.858, 1.587, 7.968], [5.188, 7.118, 9.777], [4.294, 5.002, 7.046], [10.079, 2.534, 13.668], [2.471, 3.755, 13.356], [6.694, 10.441, 15.86], [9.667, 4.363, 6.451], [8.791, 8.791, 8.594], [10.199, 1.876, 15.137], [9.619, 6.216, 8.114], [8.195, 3.984, 7.071], [2.224, 5.179, 14.224], [8.882, 0.385, 5.499], [7.023, 5.058, 6.715], [7.946, 2.268, 10.933], [2.601, 3.229, 6.235], [5.954, 3.595, 10.123], [8.016, 4.912, 11.135], [2.325, 1.642, 6.336], [5.505, 4.734, 16.787], [7.65, 1.052, 6.345], [3.37, 8.11, 18.843], [9.894, 7.629, 8.85], [5.374, 10.484, 11.018], [5.708, 5.776, 7.303], [1.197, 8.036, 6.575], [0.183, 8.922, 11.979], [0.794, 8.129, 8.172], [0.125, 5.529, 7.02], [6.264, 8.281, 10.143], [8.999, 10.402, 8.6], [2.305, 1.253, 7.939], [7.333, 1.017, 16.945], [0.942, 1.291, 5.593], [7.701, 0.554, 7.897], [5.988, 5.991, 8.891], [3.509, 1.893, 8.845], [7.806, 10.104, 11.681], [4.53, 6.747, 15.081], [1.216, 6.427, 13.947], [0.524, 9.231, 5.722], [6.417, 9.324, 11.41], [3.95, 0.467, 11.564], [9.078, 3.791, 13.669], [8.339, 3.732, 8.668], [9.342, 4.431, 18.991], [3.242, 3.494, 8.855], [4.696, 9.592, 7.411], [5.389, 7.23, 6.641], [7.774, 2.646, 6.292], [4.857, 0.524, 6.71], [4.173, 8.086, 7.319], [8.775, 7.223, 12.883], [3.883, 7.493, 8.813], [3.593, 0.827, 5.726], [7.615, 3.666, 10.172], [3.167, 4.077, 11.946], [10.092, 7.426, 11.903], [1.544, 5.079, 7.68], [6.196, 0.616, 5.812], [1.073, 3.011, 13.157], [0.603, 6.258, 12.446], [9.82, 7.177, 10.37], [0.556, 6.672, 5.954], [9.489, 0.46, 10.026], [7.745, 6.213, 14.994], [10.387, 0.167, 6.079], [2.803, 8.039, 6.458], [2.924, 4.26, 7.45], [8.714, 0.921, 11.361], [10.269, 0.291, 7.69], [9.811, 2.899, 18.607], [8.577, 1.098, 20.714], [6.164, 4.45, 21.677], [10.46, 9.356, 14.715], [1.889, 6.197, 22.654], [6.075, 0.816, 14.649], [2.212, 9.463, 16.865], [6.928, 6.08, 16.852], [4.334, 7.893, 13.526], [0.602, 0.358, 16.04], [4.61, 6.476, 11.169], [8.582, 7.754, 20.548], [9.574, 0.948, 22.432], [2.019, 3.806, 16.826], [7.715, 9.793, 19.147], [6.162, 0.95, 21.684], [8.36, 2.698, 22.778], [3.218, 7.948, 22.615], [7.052, 6.203, 21.059], [7.476, 9.176, 15.298], [7.113, 2.261, 19.04], [1.889, 9.694, 22.657], [4.197, 7.967, 20.768], [7.052, 2.699, 21.059], [1.555, 3.133, 18.544], [8.358, 6.192, 22.774], [4.436, 2.311, 16.54], [4.139, 9.335, 14.808], [3.516, 3.204, 14.475], [10.446, 10.317, 19.299], [9.576, 4.449, 22.419], [5.775, 7.524, 17.424], [5.417, 1.464, 17.95], [3.214, 0.946, 22.605], [0.137, 2.69, 21.715], [5.325, 10.167, 16.873], [7.052, 9.7, 21.062], [8.653, 4.448, 20.548], [8.14, 5.165, 18.24], [8.357, 9.694, 22.785], [0.136, 6.196, 21.718], [0.136, 9.694, 21.727], [6.161, 7.95, 21.686], [0.849, 4.443, 23.492], [4.107, 4.448, 20.74], [4.157, 0.942, 20.85], [4.068, 8.216, 16.668], [4.127, 1.132, 14.788], [3.68, 4.637, 16.054], [2.535, 2.663, 20.716], [9.574, 7.948, 22.427], [9.371, 8.604, 18.638], [3.216, 4.45, 22.604], [2.675, 6.308, 20.769], [4.095, 1.437, 12.818], [2.646, 9.74, 20.787], [3.673, 0.791, 18.863], [2.069, 0.516, 14.512], [2.06, 6.41, 18.734], [5.154, 9.705, 20.308], [0.848, 0.948, 23.501], [8.764, 1.028, 18.557], [0.103, 6.62, 15.057], [3.086, 4.531, 18.991], [5.193, 6.193, 20.173], [1.888, 2.695, 22.652], [0.848, 7.943, 23.499], [8.75, 7.507, 17.104], [1.906, 9.929, 18.782], [5.04, 2.708, 20.201], [9.533, 10.144, 17.107], [1.339, 1.277, 17.762], [9.022, 7.915, 15.113], [2.222, 7.72, 13.753], [0.758, 7.934, 18.861], [3.12, 9.623, 12.084], [6.008, 8.488, 12.715], [9.676, 1.315, 12.613], [5.998, 4.88, 13.188], [2.878, 6.433, 16.92], [0.382, 5.031, 18.95], [1.456, 9.572, 13.298], [7.94, 5.303, 13.136], [5.011, 4.534, 11.539]]}, "structure_after_r2SCAN": {"cell_angstrom": [10.5, 10.5, 29.0], "elements": "O O Si O Si Si Si O O O O Si O O O O O O O Si O Si O Si O Si Si O O Si O Si O O O O O Si O O Si O Si Si O O Si O O O O Si Si O O O Si O Si O O O O O O O O Si O Si Si O O O O O Hf O O Hf Hf Hf O O Hf O O O O O Hf O O Hf Hf Hf Hf O O O O O Hf O Hf O O O Hf O O O O O O O Hf Hf Hf Hf Hf O Hf Hf O O O O O O Hf O O Hf O O O Hf O O Hf O O O Sn O O O O O O O O Sn Sn Sn", "tags": "101011100100100101101010100100100100001110111010000001001110011101100010112121111111211222211212121111211221211222221111112121111111211112211111111111111111", "positions_angstrom": [[3.336, 1.276, 10.313], [4.858, 1.587, 7.968], [5.193, 7.116, 9.77], [4.294, 5.002, 7.046], [10.132, 2.489, 13.667], [2.525, 3.708, 13.348], [6.797, 10.376, 15.813], [9.667, 4.363, 6.451], [8.791, 8.791, 8.594], [10.267, 1.811, 15.129], [9.619, 6.216, 8.114], [8.195, 3.984, 7.071], [2.291, 5.136, 14.198], [8.882, 0.385, 5.499], [7.023, 5.058, 6.715], [7.974, 2.271, 10.946], [2.601, 3.229, 6.235], [5.981, 3.59, 10.117], [8.061, 4.905, 11.127], [2.325, 1.642, 6.336], [5.603, 4.661, 16.753], [7.65, 1.052, 6.345], [3.479, 8.002, 18.809], [9.894, 7.629, 8.85], [5.408, 10.462, 10.955], [5.708, 5.776, 7.303], [1.197, 8.036, 6.575], [0.247, 8.898, 11.958], [0.794, 8.129, 8.172], [0.125, 5.529, 7.02], [6.288, 8.261, 10.116], [8.999, 10.402, 8.6], [2.305, 1.253, 7.939], [7.444, 0.936, 16.905], [0.942, 1.291, 5.593], [7.701, 0.554, 7.897], [5.988, 5.991, 8.891], [3.509, 1.893, 8.845], [7.834, 10.102, 11.657], [4.611, 6.714, 15.036], [1.289, 6.386, 13.916], [0.524, 9.231, 5.722], [6.456, 9.313, 11.369], [3.998, 0.443, 11.526], [9.127, 3.742, 13.668], [8.339, 3.732, 8.668], [9.443, 4.349, 18.96], [3.242, 3.494, 8.855], [4.696, 9.592, 7.411], [5.389, 7.23, 6.641], [7.774, 2.646, 6.292], [4.857, 0.524, 6.71], [4.173, 8.086, 7.319], [8.839, 7.192, 12.884], [3.883, 7.493, 8.813], [3.593, 0.827, 5.726], [7.64, 3.658, 10.17], [3.207, 4.029, 11.931], [10.143, 7.406, 11.892], [1.544, 5.079, 7.68], [6.196, 0.616, 5.812], [1.127, 2.964, 13.164], [0.666, 6.238, 12.418], [9.835, 7.174, 10.368], [0.556, 6.672, 5.954], [9.508, 0.464, 10.016], [7.815, 6.137, 14.967], [10.387, 0.167, 6.079], [2.803, 8.039, 6.458], [2.924, 4.26, 7.45], [8.743, 0.92, 11.356], [10.269, 0.291, 7.69], [9.898, 2.821, 18.546], [8.69, 0.998, 20.672], [6.276, 4.339, 21.635], [10.546, 9.294, 14.69], [2.001, 6.086, 22.612], [6.173, 0.772, 14.621], [2.311, 9.364, 16.838], [7.02, 6.007, 16.83], [4.407, 7.852, 13.482], [0.696, 0.295, 16.011], [4.628, 6.471, 11.171], [8.689, 7.646, 20.506], [9.686, 0.837, 22.389], [2.09, 3.719, 16.799], [7.828, 9.697, 19.112], [6.275, 0.839, 21.642], [8.472, 2.587, 22.736], [3.331, 7.837, 22.573], [7.164, 6.091, 21.016], [7.567, 9.107, 15.244], [7.227, 2.17, 19.004], [2.002, 9.583, 22.615], [4.31, 7.858, 20.729], [7.165, 2.588, 21.017], [1.649, 3.036, 18.51], [8.47, 6.081, 22.732], [4.516, 2.221, 16.518], [4.221, 9.298, 14.77], [3.582, 3.152, 14.456], [10.543, 10.211, 19.267], [9.688, 4.337, 22.376], [5.872, 7.448, 17.388], [5.521, 1.38, 17.914], [3.327, 0.835, 22.562], [0.25, 2.579, 21.673], [5.439, 10.087, 16.833], [7.165, 9.589, 21.02], [8.775, 4.322, 20.516], [8.223, 5.123, 18.265], [8.47, 9.583, 22.742], [0.249, 6.084, 21.676], [0.249, 9.583, 21.685], [6.274, 7.839, 21.643], [0.962, 4.332, 23.449], [4.215, 4.342, 20.694], [4.272, 0.83, 20.812], [4.17, 8.14, 16.62], [4.226, 1.069, 14.742], [3.766, 4.558, 16.046], [2.643, 2.557, 20.675], [9.687, 7.837, 22.385], [9.48, 8.505, 18.599], [3.329, 4.339, 22.561], [2.79, 6.191, 20.73], [4.185, 1.4, 12.786], [2.754, 9.63, 20.748], [3.79, 0.682, 18.825], [2.15, 0.463, 14.484], [2.17, 6.313, 18.698], [5.266, 9.592, 20.274], [0.961, 0.837, 23.458], [8.871, 0.934, 18.515], [0.18, 6.564, 15.032], [3.207, 4.426, 18.936], [5.306, 6.083, 20.132], [2.0, 2.584, 22.61], [0.96, 7.831, 23.457], [8.848, 7.43, 17.055], [2.004, 9.823, 18.751], [5.149, 2.596, 20.162], [9.645, 10.049, 17.076], [1.433, 1.182, 17.743], [9.104, 7.848, 15.07], [2.296, 7.68, 13.732], [0.868, 7.837, 18.821], [3.172, 9.599, 12.05], [6.065, 8.476, 12.675], [9.719, 1.286, 12.603], [6.043, 4.852, 13.162], [2.984, 6.341, 16.888], [0.483, 4.944, 18.929], [1.528, 9.523, 13.268], [7.993, 5.252, 13.118], [5.036, 4.523, 11.529]]}, "run_times": ["melt and quench of 2 cells with the learned potential PET-MAD, 64 runs (156 atoms): 2,024 to 5,084 s each on 4 vCPUs (AMD EPYC, Intel Xeon).", "r²SCAN relaxation, 128 runs (156 atoms): 91 to 918 s each on 16 vCPUs (AMD EPYC, Intel Xeon).", "HSE06 single point, 4 runs (156 atoms): 401 to 711 s each on 16 vCPUs (AMD EPYC, Intel Xeon)."]}